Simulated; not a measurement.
{"formula": "Y2Cu3AuAl4", "space_group": "P-4m2", "property": "Bader charges", "method": {"name": "r²SCAN, with Bader's analysis of the density", "program": "our DFT code", "known_error": "In our tests on over 100 crystals, our DFT code's and VASP's mean charges of an element differed by 0.01 e in the median, and by about 0.3 e at most, in perchlorates, where our DFT code's match a calculation with all the electrons."}, "notes": ["Sites are numbered by element in the order of the structure's list, and are given only where an element's atoms differ by 0.05 e or more.", "A Bader charge is not an oxidation state: in a salt it's usually smaller, and in an alloy it also counts how the atoms share the space.", "Our own script averages the atoms' charges, and gives any maximum of the density on a bond between two like atoms of a non-metal or metalloid to those atoms.", "Electrons between the atoms, as in an electride, count as an atom's unless the density has a maximum there.", "The values leave out spin–orbit coupling."], "values": {"mean_charges_e": {"Y": 1.7, "Cu": -1.97, "Au": -2.32, "Al": 1.21}, "charges_of_unlike_sites_e": {"Cu1": -0.96, "Cu2": -2.47, "Al1": 1.13, "Al2": 1.14, "Al3": 1.28}, "mean_basin_volumes_Å3": {"Y": 16.1, "Cu": 23.8, "Au": 29.3, "Al": 10.8}}, "structure": {"cell": {"a": 4.155, "c": 10.21}, "sites": [["Y", "2g", 0, 0.5, 0.2547], ["Cu", "1a", 0, 0, 0], ["Cu", "2g", 0, 0.5, 0.6295], ["Au", "1b", 0.5, 0.5, 0], ["Al", "1c", 0.5, 0.5, 0.5], ["Al", "1d", 0, 0, 0.5], ["Al", "2g", 0, 0.5, 0.8619]], "relaxed_in": "r²SCAN", "starting_structure": "a calculated one from the Alexandria database"}, "ground_state": {"method": "r²SCAN", "program": "our DFT code", "energy_above_hull_meV_per_atom": 57, "magnetic_order": "none"}, "run_times": {"this_property": ["Our DFT code, r²SCAN single point with Bader charges (10 atoms, 486 k-points): 40 s on 4 vCPUs (AMD EPYC)."]}}